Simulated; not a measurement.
{"material": "amorphous SiO₂/largely crystalline HfO₂ with an oxide layer of 75% La and 25% B", "family": "dipole layers between amorphous silica and largely crystalline hafnia", "design": {"dopant": "B", "codopant": "La", "share": 75}, "added_cations_1e14_per_cm2": {"B": 1.81, "La": 5.44}, "method": "Learned potentials made this structure. NEP89 quenched the two films, and PET-MAD relaxed them, and then, with every mass set to 25 u, melted the middle of the stack at 5000 K, held it at 3200 K for 4.5 ps, cooled it to 1400 K in 9 ps and then to 100 K, and relaxed it. r²SCAN at 500 eV (PAW, Γ point, dipole correction) then relaxed it for up to 12 steps, towards 0.12 eV/Å. Atoms tagged 0 stayed where the potentials put them, and those tagged 2 moved as one body. The undoped stacks' and crystalline oxides' values were calculated beforehand in the DFT code, with the same PAW files. A threshold shift is the vacuum step of a blank, which is the same stack with a layer of HfO₂, less this stack's.", "check_against_measurements": "This method missed its check: for six elements, differences between mean shifts were 0.32 V off, where 0.25 was allowed and predicting no change gives 0.44. That supports a large change's direction, and not its size. The other quantities are unchecked.", "limits": "There is no silicon channel, gate metal or fixed charge, and the layer was put at the interface by hand. The potentials have no explicit long-range electrostatics. PET-MAD's energies favour large dipoles more than r²SCAN's do, so it probably exaggerates differences between layers. The slab's free faces can set its gap. The melt's height is fixed by an assumed volume for each oxide, which the added thickness mostly repeats.", "note": "This is one small glass. Its step scatters from glass to glass by 0.6 to 1.2 V, depending on the layer, so only the mean of many is a prediction. A state's shares are as the DFT code divides it among the atoms, and another division would give other shares.", "zero_of_the_shifts": "The blank only adds HfO₂ to HfO₂, which should shift nothing, yet its vacuum step lies 0.26 ± 0.05 V from that of the stack with no layer, for an unknown cause. So the zero of these shifts is unsure by about that much, and those from the blank were mostly more negative than the measured ones.", "threshold_shift_of_all_cells_V": {"mean": -0.609, "standard_error": 0.068, "cells": 127, "mean_from_the_stack_with_no_layer": -0.345}, "r2SCAN": {"vacuum_step_hafnia_less_silica_eV": -2.107, "slab_gap_eV": 3.756, "highest_filled_state_shares": {"O": 0.93, "Si": 0.03, "Hf": 0.0, "La": 0.04, "B": 0.0}, "lowest_empty_state_shares": {"O": 0.39, "Si": 0.0, "Hf": 0.61, "La": 0.0, "B": 0.0}, "threshold_shift_V": 0.282, "largest_force_left_eV_per_angstrom": 0.08, "dopants": {"B": {"effective_coordination_number": 2.98, "oxygen_bond_angstrom": 1.37, "share_of_its_oxygens_on_Si": 0.17, "share_of_its_oxygens_on_Hf": 0.5}, "La": {"effective_coordination_number": 5.11, "oxygen_bond_angstrom": 2.414, "share_of_its_oxygens_on_Si": 0.41, "share_of_its_oxygens_on_Hf": 0.55}}, "Si_O_Si_bridges": 42, "oxygens_on_one_Si": 12, "O_O_bonds": 0}, "structure_from_the_learned_potentials": {"cell_angstrom": [10.5, 10.5, 29.0], "elements": "O Si O O O O O O Si Si O O O Si O O O Si O O Si O O O Si Si O Si Si Si Si O O O O O O Si Si O Si O Si O O O O O Si Si O O O Si O O O Si O O Si O Si O O Si Si O O O O O Hf O O O Hf O O O O O O O O O Hf O Hf O O O O O O O Hf O O O O O Hf O Hf O O O Hf O Hf Hf Hf O O O Hf O Hf Hf O O O Hf Hf O Hf O Hf O O Hf O O O Hf O Hf Hf Hf O Hf O O La O O O O O O O O O La La B La O O O La La B", "tags": "11000011000111110101000110110001100010001001010111000100100101010110100021211122221122221212212211122111121222221212111121122122212211111212211111111111111111111111", "positions_angstrom": [[9.411, 4.142, 11.957], [0.62, 1.34, 9.183], [7.84, 9.416, 5.615], [8.157, 5.403, 7.404], [1.144, 0.239, 5.862], [3.814, 4.537, 5.602], [8.17, 9.289, 12.368], [6.662, 0.731, 9.702], [5.002, 1.686, 6.137], [2.759, 5.348, 6.565], [5.724, 2.92, 5.391], [5.935, 1.461, 12.687], [4.936, 9.115, 10.161], [1.978, 1.217, 11.797], [5.726, 4.816, 15.338], [1.23, 2.596, 12.182], [7.448, 3.324, 8.913], [9.584, 5.569, 11.153], [1.737, 1.59, 7.984], [2.673, 9.585, 15.091], [8.158, 5.497, 5.777], [0.932, 2.723, 5.664], [3.029, 6.828, 5.983], [9.248, 5.194, 9.626], [1.256, 9.993, 14.41], [9.995, 9.21, 8.667], [9.868, 8.659, 10.2], [10.164, 2.747, 11.604], [6.322, 9.556, 6.181], [4.019, 7.942, 6.599], [8.679, 4.283, 8.455], [5.059, 6.177, 10.034], [8.588, 6.798, 11.601], [1.177, 5.092, 6.464], [6.14, 9.698, 7.799], [0.122, 8.522, 5.619], [1.81, 0.06, 12.948], [4.744, 5.787, 8.461], [5.435, 4.437, 5.846], [9.903, 0.354, 8.717], [4.393, 7.609, 10.722], [5.652, 0.36, 5.521], [0.051, 3.935, 6.242], [2.803, 7.57, 10.664], [9.838, 3.474, 7.636], [5.307, 2.793, 10.297], [8.956, 8.503, 7.655], [1.496, 0.636, 10.38], [0.673, 1.77, 16.382], [6.242, 2.196, 9.086], [4.578, 7.365, 8.036], [5.369, 8.294, 5.767], [9.338, 4.465, 5.288], [8.499, 8.373, 11.097], [8.583, 6.984, 5.377], [2.973, 9.179, 6.508], [10.413, 2.589, 9.976], [1.333, 9.26, 6.465], [5.412, 1.902, 7.682], [3.6, 1.35, 11.77], [9.041, 8.372, 6.033], [0.462, 3.198, 15.707], [1.845, 1.586, 6.364], [0.31, 8.738, 14.127], [5.596, 4.886, 7.408], [4.921, 2.378, 11.827], [6.276, 9.66, 9.402], [3.397, 1.702, 5.954], [0.583, 6.006, 11.39], [3.217, 5.222, 8.148], [0.969, 8.95, 8.022], [6.674, 5.241, 5.147], [6.601, 7.705, 23.426], [1.434, 5.921, 19.96], [0.057, 5.966, 23.8], [1.806, 4.27, 18.017], [8.181, 5.878, 18.449], [7.27, 6.67, 16.844], [2.499, 9.462, 23.847], [5.304, 9.454, 23.796], [2.817, 4.207, 22.023], [0.098, 4.218, 21.837], [4.551, 1.0, 18.04], [6.679, 9.452, 19.387], [2.5, 5.957, 23.841], [8.073, 0.708, 22.036], [6.599, 0.706, 23.423], [7.745, 9.459, 23.853], [0.346, 4.246, 19.69], [0.104, 0.709, 21.84], [5.861, 0.035, 14.994], [0.049, 2.47, 23.791], [2.823, 0.707, 22.032], [3.271, 5.939, 16.454], [5.354, 7.699, 21.838], [8.076, 7.712, 22.042], [5.352, 6.478, 16.205], [5.459, 8.248, 15.258], [9.644, 7.294, 17.953], [5.347, 4.204, 21.83], [2.493, 2.462, 23.842], [6.97, 4.203, 18.094], [5.56, 0.587, 19.74], [10.21, 1.502, 17.737], [2.927, 2.404, 18.61], [0.106, 7.723, 21.847], [4.629, 7.427, 18.033], [8.07, 4.213, 22.03], [3.938, 5.956, 22.313], [7.74, 2.459, 23.842], [9.188, 5.962, 22.326], [1.35, 4.211, 23.42], [2.926, 6.028, 18.519], [5.353, 0.701, 21.835], [2.035, 0.343, 19.038], [5.302, 5.95, 23.792], [5.582, 7.853, 19.771], [4.682, 7.776, 12.341], [0.223, 7.619, 19.62], [1.86, 4.676, 15.563], [5.298, 2.457, 23.789], [9.953, 9.487, 20.046], [4.226, 9.414, 20.178], [1.355, 7.712, 23.43], [1.35, 0.711, 23.425], [4.18, 5.839, 20.132], [3.939, 9.458, 22.318], [7.745, 5.955, 23.851], [9.183, 2.462, 22.317], [6.776, 2.21, 19.542], [0.055, 9.47, 23.811], [3.934, 2.458, 22.312], [4.265, 2.445, 20.23], [7.621, 1.983, 16.478], [6.69, 6.091, 19.785], [8.303, 2.611, 18.187], [9.429, 2.444, 20.114], [6.595, 4.206, 23.418], [0.286, 0.827, 19.735], [9.192, 9.462, 22.331], [2.824, 7.71, 22.035], [5.609, 4.131, 19.678], [1.485, 2.603, 20.002], [9.416, 5.989, 20.196], [9.375, 7.456, 15.57], [2.234, 1.619, 16.826], [9.352, 1.552, 12.25], [4.388, 3.713, 12.585], [7.383, 8.625, 9.934], [4.338, 3.942, 18.138], [0.357, 0.571, 15.276], [3.407, 3.204, 14.766], [1.883, 7.837, 18.429], [7.738, 9.144, 15.358], [8.103, 0.584, 13.76], [5.474, 2.743, 16.079], [6.396, 9.292, 15.309], [4.478, 9.869, 13.209], [2.77, 5.116, 13.691], [0.591, 6.04, 15.064], [9.488, 4.304, 18.155], [1.884, 7.092, 12.661], [3.173, 9.593, 17.465], [3.566, 3.993, 13.651]]}, "structure_after_r2SCAN": {"cell_angstrom": [10.5, 10.5, 29.0], "elements": "O Si O O O O O O Si Si O O O Si O O O Si O O Si O O O Si Si O Si Si Si Si O O O O O O Si Si O Si O Si O O O O O Si Si O O O Si O O O Si O O Si O Si O O Si Si O O O O O Hf O O O Hf O O O O O O O O O Hf O Hf O O O O O O O Hf O O O O O Hf O Hf O O O Hf O Hf Hf Hf O O O Hf O Hf Hf O O O Hf Hf O Hf O Hf O O Hf O O O Hf O Hf Hf Hf O Hf O O La O O O O O O O O O La La B La O O O La La B", "tags": "11000011000111110101000110110001100010001001010111000100100101010110100021211122221122221212212211122111121222221212111121122122212211111212211111111111111111111111", "positions_angstrom": [[9.633, 4.118, 11.998], [0.649, 1.316, 9.174], [7.84, 9.416, 5.615], [8.157, 5.403, 7.404], [1.144, 0.239, 5.862], [3.814, 4.537, 5.602], [8.094, 9.211, 12.329], [6.788, 0.698, 9.661], [5.002, 1.686, 6.137], [2.759, 5.348, 6.565], [5.724, 2.92, 5.391], [6.096, 1.542, 12.731], [5.07, 9.122, 10.231], [2.181, 1.141, 11.672], [6.067, 4.605, 14.868], [1.467, 2.525, 12.114], [7.448, 3.324, 8.913], [9.705, 5.521, 11.128], [1.737, 1.59, 7.984], [2.87, 9.169, 14.744], [8.158, 5.497, 5.777], [0.932, 2.723, 5.664], [3.029, 6.828, 5.983], [9.186, 5.166, 9.66], [1.485, 9.686, 14.08], [9.995, 9.21, 8.667], [9.894, 8.665, 10.203], [10.382, 2.724, 11.607], [6.322, 9.556, 6.181], [4.019, 7.942, 6.599], [8.679, 4.283, 8.455], [5.18, 6.138, 9.992], [8.744, 6.761, 11.661], [1.177, 5.092, 6.464], [6.14, 9.698, 7.799], [0.122, 8.522, 5.619], [2.082, -0.091, 12.74], [4.744, 5.787, 8.461], [5.435, 4.437, 5.846], [9.903, 0.354, 8.717], [4.506, 7.557, 10.622], [5.652, 0.36, 5.521], [0.051, 3.935, 6.242], [2.931, 7.578, 10.464], [9.838, 3.474, 7.636], [5.396, 2.74, 10.234], [8.956, 8.503, 7.655], [1.59, 0.581, 10.295], [1.027, 1.433, 16.0], [6.309, 2.154, 9.036], [4.578, 7.365, 8.036], [5.369, 8.294, 5.767], [9.338, 4.465, 5.288], [8.542, 8.308, 11.082], [8.583, 6.984, 5.377], [2.973, 9.179, 6.508], [10.519, 2.592, 9.972], [1.333, 9.26, 6.465], [5.412, 1.902, 7.682], [3.806, 1.272, 11.657], [9.041, 8.372, 6.033], [0.753, 2.851, 15.34], [1.845, 1.586, 6.364], [0.504, 8.487, 13.693], [5.596, 4.886, 7.408], [5.08, 2.346, 11.761], [6.382, 9.632, 9.383], [3.397, 1.702, 5.954], [0.716, 5.946, 11.169], [3.217, 5.222, 8.148], [0.969, 8.95, 8.022], [6.674, 5.241, 5.147], [7.111, 7.357, 22.972], [1.863, 5.584, 19.528], [0.568, 5.618, 23.345], [2.197, 3.961, 17.571], [8.609, 5.543, 17.992], [7.59, 6.359, 16.445], [3.009, 9.114, 23.392], [5.814, 9.106, 23.341], [3.328, 3.859, 21.568], [0.608, 3.87, 21.382], [4.964, 0.666, 17.602], [7.148, 9.13, 18.896], [3.01, 5.608, 23.386], [8.584, 0.36, 21.581], [7.11, 0.357, 22.968], [8.256, 9.111, 23.398], [0.775, 3.904, 19.239], [0.615, 0.361, 21.385], [6.044, -0.113, 14.858], [0.56, 2.122, 23.336], [3.334, 0.359, 21.577], [3.623, 5.693, 16.088], [5.865, 7.351, 21.383], [8.586, 7.364, 21.587], [5.668, 6.23, 15.773], [5.738, 8.091, 14.999], [9.996, 7.014, 17.526], [5.857, 3.856, 21.375], [3.004, 2.113, 23.387], [7.386, 3.868, 17.653], [6.016, 0.247, 19.274], [10.59, 1.152, 17.354], [3.365, 2.04, 18.159], [0.616, 7.375, 21.392], [5.039, 7.108, 17.649], [8.58, 3.865, 21.575], [4.448, 5.608, 21.858], [8.251, 2.11, 23.387], [9.698, 5.614, 21.871], [1.86, 3.863, 22.965], [3.356, 5.724, 18.133], [5.863, 0.353, 21.38], [2.464, -0.006, 18.603], [5.813, 5.602, 23.337], [6.082, 7.537, 19.319], [4.735, 7.595, 12.254], [0.635, 7.288, 19.159], [2.039, 4.432, 15.372], [5.809, 2.109, 23.334], [10.38, 9.147, 19.632], [4.717, 9.077, 19.733], [1.866, 7.364, 22.975], [1.861, 0.363, 22.97], [4.652, 5.478, 19.7], [4.45, 9.11, 21.864], [8.256, 5.607, 23.396], [9.694, 2.114, 21.862], [7.235, 1.848, 19.071], [0.566, 9.122, 23.356], [4.444, 2.11, 21.857], [4.725, 2.098, 19.776], [8.057, 1.748, 15.967], [7.154, 5.769, 19.345], [8.724, 2.283, 17.722], [9.884, 2.121, 19.68], [7.106, 3.858, 22.963], [0.724, 0.483, 19.297], [9.702, 9.114, 21.876], [3.335, 7.362, 21.58], [6.038, 3.8, 19.216], [1.933, 2.262, 19.538], [9.864, 5.633, 19.737], [9.505, 7.234, 15.115], [2.592, 1.26, 16.395], [9.606, 1.497, 12.236], [4.531, 3.721, 12.391], [7.44, 8.524, 9.886], [4.739, 3.615, 17.7], [0.589, 0.223, 14.969], [3.649, 3.061, 14.555], [2.311, 7.532, 18.044], [7.967, 9.056, 15.278], [8.375, 0.531, 13.743], [5.818, 2.516, 15.572], [6.635, 9.16, 15.133], [4.776, 9.742, 12.95], [2.853, 4.944, 13.513], [0.745, 5.805, 14.975], [9.908, 3.964, 17.71], [2.112, 6.925, 12.456], [3.621, 9.231, 17.025], [3.724, 3.891, 13.467]]}, "run_times": ["melt and quench of 2 cells with the learned potential PET-MAD, 64 runs (164 atoms): 2,073 to 5,187 s each on 4 vCPUs (AMD EPYC, Intel Xeon).", "r²SCAN relaxation, 127 runs (164 atoms): 141 to 1,256 s each on 16 vCPUs (AMD EPYC, Intel Xeon).", "HSE06 single point, 4 runs (164 atoms): 614 to 1,033 s each on 16 vCPUs (Intel Xeon)."]}